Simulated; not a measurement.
{"series": "Core levels after adsorption of NF3 on the close-packed faces of bare metals", "what_changes": "the metal", "about": "These values are gathered from the members' own records, and the series may have further members that aren't given here. A pair of members is compared in the methods that have both. The methods disagree on it if two put it in opposite orders, each by more than any stated margin, and it's otherwise too close to tell if one is within that margin. Signs are counted likewise. A percentage is null where the mean size is within the margin. Agreement between methods doesn't show that they're right.", "quantities": [{"quantity": "N 1s binding energy from the Fermi level, in eV", "methods_and_checks": ["Plane-wave PAW DFT in VASP 6.6.1, as the difference of total energies with and without a core hole, corrected on a surface for the hole's periodic images. Each functional takes the same structure, which r²SCAN+rVV10 in our DFT code relaxed, mostly from a learned potential's proposal. Each element's binding energies are tied to one measured line, so the functionals' agreement on their size shows little, and it's their changes between members that test them. The runs have a frozen core, and on our test molecules r²SCAN's 2p shifts of Al, Si, P and S were on average 6 to 7% larger than all-electron PySCF's, by up to 0.6 eV, and some metals' were off by as large a share or more. A small shift whose initial- and final-state parts nearly cancel can be off by a larger one. A member with unlike atoms of an element gives the sort that its note names. Unless the quantity names an element, that atom can be of another element from one member to the next, as the one that binds comes first. Outside metals each face has its own zero, its vacuum level, so a change of binding energy between faces includes that of their potentials, and spectra wouldn't show it as it stands. Members can differ in their site and coverage, and their own records have the known errors."], "members": [{"member": "bare Co(0001)", "note": "1s of N in NF3, bonded to 3 F, and to Co of the surface; its sort is unchecked against measurements", "r²SCAN": 404.68, "RPBE": 404.46, "PBEsol": 404.64}, {"member": "bare Mo(110)", "note": "1s of N in NF3, bonded to 3 F, and to Mo of the surface; its sort is unchecked against measurements", "r²SCAN": 404.8, "RPBE": 404.46, "PBEsol": 404.63}, {"member": "bare Ru(0001)", "note": "1s of N in NF3, bonded to 3 F, and to Ru of the surface; its sort is unchecked against measurements", "r²SCAN": 404.51, "RPBE": 404.2, "PBEsol": 404.38}, {"member": "bare Rh(111)", "note": "1s of N in NF3, bonded to 3 F, and to Rh of the surface; its sort is unchecked against measurements", "r²SCAN": 404.71, "RPBE": 404.4, "PBEsol": 404.57}, {"member": "bare W(110)", "note": "1s of N in NF3, bonded to 3 F, and to W of the surface; its sort is unchecked against measurements", "r²SCAN": 404.97, "RPBE": 404.63, "PBEsol": 404.78}, {"member": "bare Ir(111)", "note": "1s of N in NF3, bonded to 3 F, and to Ir of the surface; its sort is unchecked against measurements", "r²SCAN": 405.07, "RPBE": 404.76, "PBEsol": 404.93}], "agreement": {"margin": 0.1, "all methods": {"on_each_member's_sign": {"agree": 6, "disagree": 0}, "on_each_pair's_order": {"agree": 11, "disagree": 0, "too_close_to_tell": 4}}, "RPBE against r²SCAN": {"on_each_member's_sign": {"agree": 6, "disagree": 0}, "on_each_pair's_order": {"agree": 11, "disagree": 0, "too_close_to_tell": 4}, "mean_difference": -0.305, "mean_absolute_difference_as_percent_of_the_mean_size": 0.1, "mean_absolute_difference_in_changes_between_members_as_percent_of_their_mean_size": 18.4}, "PBEsol against r²SCAN": {"on_each_member's_sign": {"agree": 6, "disagree": 0}, "on_each_pair's_order": {"agree": 11, "disagree": 0, "too_close_to_tell": 4}, "mean_difference": -0.135, "mean_absolute_difference_as_percent_of_the_mean_size": 0.0, "mean_absolute_difference_in_changes_between_members_as_percent_of_their_mean_size": 23.1}}}, {"quantity": "shift from free NF3's N bonded to 3 F, in eV", "methods_and_checks": ["Plane-wave PAW DFT in VASP 6.6.1, as the difference of total energies with and without a core hole, corrected on a surface for the hole's periodic images. Each functional takes the same structure, which r²SCAN+rVV10 in our DFT code relaxed, mostly from a learned potential's proposal. Each element's binding energies are tied to one measured line, so the functionals' agreement on their size shows little, and it's their changes between members that test them. The runs have a frozen core, and on our test molecules r²SCAN's 2p shifts of Al, Si, P and S were on average 6 to 7% larger than all-electron PySCF's, by up to 0.6 eV, and some metals' were off by as large a share or more. A small shift whose initial- and final-state parts nearly cancel can be off by a larger one. A member with unlike atoms of an element gives the sort that its note names. Unless the quantity names an element, that atom can be of another element from one member to the next, as the one that binds comes first. Outside metals each face has its own zero, its vacuum level, so a change of binding energy between faces includes that of their potentials, and spectra wouldn't show it as it stands. Members can differ in their site and coverage, and their own records have the known errors."], "members": [{"member": "bare Co(0001)", "note": "1s of N in NF3, bonded to 3 F, and to Co of the surface; counted from free NF3's N bonded to 3 F; its sort is unchecked against measurements", "r²SCAN": -4.52, "RPBE": -4.64, "PBEsol": -4.38}, {"member": "bare Mo(110)", "note": "1s of N in NF3, bonded to 3 F, and to Mo of the surface; counted from free NF3's N bonded to 3 F; its sort is unchecked against measurements", "r²SCAN": -4.77, "RPBE": -4.98, "PBEsol": -4.76}, {"member": "bare Ru(0001)", "note": "1s of N in NF3, bonded to 3 F, and to Ru of the surface; counted from free NF3's N bonded to 3 F; its sort is unchecked against measurements", "r²SCAN": -4.65, "RPBE": -4.81, "PBEsol": -4.57}, {"member": "bare Rh(111)", "note": "1s of N in NF3, bonded to 3 F, and to Rh of the surface; counted from free NF3's N bonded to 3 F; its sort is unchecked against measurements", "r²SCAN": -4.36, "RPBE": -4.52, "PBEsol": -4.27}, {"member": "bare W(110)", "note": "1s of N in NF3, bonded to 3 F, and to W of the surface; counted from free NF3's N bonded to 3 F; its sort is unchecked against measurements", "r²SCAN": -4.32, "RPBE": -4.57, "PBEsol": -4.43}, {"member": "bare Ir(111)", "note": "1s of N in NF3, bonded to 3 F, and to Ir of the surface; counted from free NF3's N bonded to 3 F; its sort is unchecked against measurements", "r²SCAN": -3.57, "RPBE": -3.77, "PBEsol": -3.56}], "agreement": {"margin": 0.1, "all methods": {"on_each_member's_sign": {"agree": 6, "disagree": 0}, "on_each_pair's_order": {"agree": 13, "disagree": 0, "too_close_to_tell": 2}}, "RPBE against r²SCAN": {"on_each_member's_sign": {"agree": 6, "disagree": 0}, "on_each_pair's_order": {"agree": 13, "disagree": 0, "too_close_to_tell": 2}, "mean_difference": -0.183, "mean_absolute_difference_as_percent_of_the_mean_size": 4.2, "mean_absolute_difference_in_changes_between_members_as_percent_of_their_mean_size": 11.7}, "PBEsol against r²SCAN": {"on_each_member's_sign": {"agree": 6, "disagree": 0}, "on_each_pair's_order": {"agree": 13, "disagree": 0, "too_close_to_tell": 2}, "mean_difference": 0.0367, "mean_absolute_difference_as_percent_of_the_mean_size": 1.7, "mean_absolute_difference_in_changes_between_members_as_percent_of_their_mean_size": 21.8}}}, {"quantity": "F 1s binding energy from the Fermi level, in eV", "methods_and_checks": ["Plane-wave PAW DFT in VASP 6.6.1, as the difference of total energies with and without a core hole, corrected on a surface for the hole's periodic images. Each functional takes the same structure, which r²SCAN+rVV10 in our DFT code relaxed, mostly from a learned potential's proposal. Each element's binding energies are tied to one measured line, so the functionals' agreement on their size shows little, and it's their changes between members that test them. The runs have a frozen core, and on our test molecules r²SCAN's 2p shifts of Al, Si, P and S were on average 6 to 7% larger than all-electron PySCF's, by up to 0.6 eV, and some metals' were off by as large a share or more. A small shift whose initial- and final-state parts nearly cancel can be off by a larger one. A member with unlike atoms of an element gives the sort that its note names. Unless the quantity names an element, that atom can be of another element from one member to the next, as the one that binds comes first. Outside metals each face has its own zero, its vacuum level, so a change of binding energy between faces includes that of their potentials, and spectra wouldn't show it as it stands. Members can differ in their site and coverage, and their own records have the known errors."], "members": [{"member": "bare Co(0001)", "note": "1s of F in NF3, bonded to N; its sort is unchecked against measurements", "r²SCAN": 685.7, "RPBE": 685.75, "PBEsol": 685.84}, {"member": "bare Mo(110)", "note": "1s of F in NF3, bonded to N; its sort is unchecked against measurements", "r²SCAN": 686.03, "RPBE": 685.93, "PBEsol": 685.99}, {"member": "bare Ru(0001)", "note": "1s of F in NF3, bonded to N; its sort is unchecked against measurements", "r²SCAN": 685.5, "RPBE": 685.4, "PBEsol": 685.46}, {"member": "bare Rh(111)", "note": "1s of F in NF3, bonded to N; its sort is unchecked against measurements", "r²SCAN": 685.54, "RPBE": 685.43, "PBEsol": 685.48}, {"member": "bare W(110)", "note": "1s of F in NF3, bonded to N; its sort is unchecked against measurements", "r²SCAN": 686.0, "RPBE": 685.9, "PBEsol": 685.97}, {"member": "bare Ir(111)", "note": "1s of F in NF3, bonded to N; its sort is unchecked against measurements", "r²SCAN": 685.7, "RPBE": 685.6, "PBEsol": 685.66}], "agreement": {"margin": 0.1, "all methods": {"on_each_member's_sign": {"agree": 6, "disagree": 0}, "on_each_pair's_order": {"agree": 12, "disagree": 0, "too_close_to_tell": 3}}, "RPBE against r²SCAN": {"on_each_member's_sign": {"agree": 6, "disagree": 0}, "on_each_pair's_order": {"agree": 12, "disagree": 0, "too_close_to_tell": 3}, "mean_difference": -0.0767, "mean_absolute_difference_as_percent_of_the_mean_size": 0.0, "mean_absolute_difference_in_changes_between_members_as_percent_of_their_mean_size": 19.9}, "PBEsol against r²SCAN": {"on_each_member's_sign": {"agree": 6, "disagree": 0}, "on_each_pair's_order": {"agree": 12, "disagree": 0, "too_close_to_tell": 3}, "mean_difference": -0.0117, "mean_absolute_difference_as_percent_of_the_mean_size": 0.0, "mean_absolute_difference_in_changes_between_members_as_percent_of_their_mean_size": 25.6}}}, {"quantity": "shift from free NF3's F bonded to N, in eV", "methods_and_checks": ["Plane-wave PAW DFT in VASP 6.6.1, as the difference of total energies with and without a core hole, corrected on a surface for the hole's periodic images. Each functional takes the same structure, which r²SCAN+rVV10 in our DFT code relaxed, mostly from a learned potential's proposal. Each element's binding energies are tied to one measured line, so the functionals' agreement on their size shows little, and it's their changes between members that test them. The runs have a frozen core, and on our test molecules r²SCAN's 2p shifts of Al, Si, P and S were on average 6 to 7% larger than all-electron PySCF's, by up to 0.6 eV, and some metals' were off by as large a share or more. A small shift whose initial- and final-state parts nearly cancel can be off by a larger one. A member with unlike atoms of an element gives the sort that its note names. Unless the quantity names an element, that atom can be of another element from one member to the next, as the one that binds comes first. Outside metals each face has its own zero, its vacuum level, so a change of binding energy between faces includes that of their potentials, and spectra wouldn't show it as it stands. Members can differ in their site and coverage, and their own records have the known errors."], "members": [{"member": "bare Co(0001)", "note": "1s of F in NF3, bonded to N; counted from free NF3's F bonded to N; its sort is unchecked against measurements", "r²SCAN": -4.08, "RPBE": -4.06, "PBEsol": -3.83}, {"member": "bare Mo(110)", "note": "1s of F in NF3, bonded to N; counted from free NF3's F bonded to N; its sort is unchecked against measurements", "r²SCAN": -4.13, "RPBE": -4.22, "PBEsol": -4.04}, {"member": "bare Ru(0001)", "note": "1s of F in NF3, bonded to N; counted from free NF3's F bonded to N; its sort is unchecked against measurements", "r²SCAN": -4.25, "RPBE": -4.33, "PBEsol": -4.14}, {"member": "bare Rh(111)", "note": "1s of F in NF3, bonded to N; counted from free NF3's F bonded to N; its sort is unchecked against measurements", "r²SCAN": -4.12, "RPBE": -4.19, "PBEsol": -4.0}, {"member": "bare W(110)", "note": "1s of F in NF3, bonded to N; counted from free NF3's F bonded to N; its sort is unchecked against measurements", "r²SCAN": -3.88, "RPBE": -4.01, "PBEsol": -3.89}, {"member": "bare Ir(111)", "note": "1s of F in NF3, bonded to N; counted from free NF3's F bonded to N; its sort is unchecked against measurements", "r²SCAN": -3.53, "RPBE": -3.65, "PBEsol": -3.46}], "agreement": {"margin": 0.1, "all methods": {"on_each_member's_sign": {"agree": 6, "disagree": 0}, "on_each_pair's_order": {"agree": 10, "disagree": 0, "too_close_to_tell": 5}}, "RPBE against r²SCAN": {"on_each_member's_sign": {"agree": 6, "disagree": 0}, "on_each_pair's_order": {"agree": 11, "disagree": 0, "too_close_to_tell": 4}, "mean_difference": -0.0783, "mean_absolute_difference_as_percent_of_the_mean_size": 2.1, "mean_absolute_difference_in_changes_between_members_as_percent_of_their_mean_size": 20.7}, "PBEsol against r²SCAN": {"on_each_member's_sign": {"agree": 6, "disagree": 0}, "on_each_pair's_order": {"agree": 10, "disagree": 0, "too_close_to_tell": 5}, "mean_difference": 0.105, "mean_absolute_difference_as_percent_of_the_mean_size": 2.7, "mean_absolute_difference_in_changes_between_members_as_percent_of_their_mean_size": 33.5}}}, {"quantity": "shift from the substrate's own line, of a surface atom that the species has changed, in eV", "methods_and_checks": ["Plane-wave PAW DFT in VASP 6.6.1, as the difference of total energies with and without a core hole, corrected on a surface for the hole's periodic images. Each functional takes the same structure, which r²SCAN+rVV10 in our DFT code relaxed, mostly from a learned potential's proposal. Each element's binding energies are tied to one measured line, so the functionals' agreement on their size shows little, and it's their changes between members that test them. The runs have a frozen core, and on our test molecules r²SCAN's 2p shifts of Al, Si, P and S were on average 6 to 7% larger than all-electron PySCF's, by up to 0.6 eV, and some metals' were off by as large a share or more. A small shift whose initial- and final-state parts nearly cancel can be off by a larger one. A member with unlike atoms of an element gives the sort that its note names. Unless the quantity names an element, that atom can be of another element from one member to the next, as the one that binds comes first. Outside metals each face has its own zero, its vacuum level, so a change of binding energy between faces includes that of their potentials, and spectra wouldn't show it as it stands. Members can differ in their site and coverage, and their own records have the known errors."], "members": [{"member": "bare Co(0001)", "note": "2p3/2 of surface Co bonded to 9 Co, and to N of the species; its own record has a doubt; its sort is unchecked against measurements", "r²SCAN": -0.07, "RPBE": -0.1, "PBEsol": -0.1}, {"member": "bare Mo(110)", "note": "3d5/2 of surface Mo bonded to 10 Mo, and to N of the species; its sort is unchecked against measurements", "r²SCAN": -0.21, "RPBE": -0.22, "PBEsol": -0.21}, {"member": "bare Ru(0001)", "note": "3d5/2 of surface Ru bonded to 9 Ru, and to N of the species; its sort is unchecked against measurements", "r²SCAN": -0.18, "RPBE": -0.18, "PBEsol": -0.16}, {"member": "bare Rh(111)", "note": "3d5/2 of surface Rh bonded to 9 Rh, and to N of the species; its sort is unchecked against measurements", "r²SCAN": 0.07, "RPBE": 0.03, "PBEsol": 0.03}, {"member": "bare W(110)", "note": "4f7/2 of surface W bonded to 10 W, and to N of the species; its sort is unchecked against measurements", "r²SCAN": -0.21, "RPBE": -0.2, "PBEsol": -0.18}, {"member": "bare Ir(111)", "note": "4f7/2 of surface Ir bonded to 9 Ir, and to N of the species; its sort is unchecked against measurements", "r²SCAN": -0.02, "RPBE": -0.04, "PBEsol": -0.03}], "agreement": {"margin": 0.1, "all methods": {"on_each_member's_sign": {"agree": 3, "disagree": 0, "too_close_to_tell": 3}, "on_each_pair's_order": {"agree": 8, "disagree": 0, "too_close_to_tell": 7}}, "RPBE against r²SCAN": {"on_each_member's_sign": {"agree": 3, "disagree": 0, "too_close_to_tell": 3}, "on_each_pair's_order": {"agree": 8, "disagree": 0, "too_close_to_tell": 7}, "mean_difference": -0.015, "mean_absolute_difference_as_percent_of_the_mean_size": 14.5, "mean_absolute_difference_in_changes_between_members_as_percent_of_their_mean_size": 16.8}, "PBEsol against r²SCAN": {"on_each_member's_sign": {"agree": 3, "disagree": 0, "too_close_to_tell": 3}, "on_each_pair's_order": {"agree": 8, "disagree": 0, "too_close_to_tell": 7}, "mean_difference": -0.005, "mean_absolute_difference_as_percent_of_the_mean_size": 17.1, "mean_absolute_difference_in_changes_between_members_as_percent_of_their_mean_size": 24.5}}}]}